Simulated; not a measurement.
{"property": "core-level binding energies and their shifts (XPS)", "surface": "4H-SiC(0001), with one H on each top Si atom", "species": "XeF2 (xenon difluoride), after a reaction on the surface. It is split into Xe (with no bond to the surface), HF (with H from the slab, with no bond to the surface) and F (bonded to the surface's Si). Within the adsorbate 2 Xe–F bonds opened. Within the slab 1 Si–H bond opened.", "structure_from": "r²SCAN+rVV10 in our DFT code relaxed it, after a search with a learned potential. That search was for the whole adsorbate and met this product on the way, so other products may lie lower, and the barrier to it wasn't calculated. In that functional it lies at -5.93 eV from the clean slab and the free adsorbate.", "series": ["Core levels of the products of the adsorption of fluorinating gases on 4H-SiC(0001), with one H on each top Si atom, changing the gas"], "slab": "The slab was cut from the bulk crystal, with 4 bilayers and an H-capped back. The lowest bilayer and its H are held. Here its cell has 48 C, 48 Si, 24 H, Xe and 2 F in all, on 0.98 nm², which makes 1.02 of the added species per nm². It ends on a hexagonally stacked bilayer, which is one of this polytype's two sorts of terrace.", "definition": "A binding energy is the energy that takes one electron out of that atom's core shell, with the other electrons relaxed and the nuclei held, as in the main line of an X-ray photoelectron spectrum (XPS). It counts from the clean face's vacuum level, with the substrate's own lines held where they are on the clean face, as spectra are aligned in practice. A measured spectrum counts from the sample's Fermi level, and so lies several eV lower, so it's the distances between the lines here, the substrate's included, that compare with one. A shift is this line less the other, so that a positive one is a higher binding energy. Its initial-state part is the change in the depth of the shell's Kohn–Sham level without a hole, and its final-state part is the rest, which is negative where the hole is better screened. Satellites, multiplets and vibrations are left out.", "method": "Plane-wave PAW DFT in VASP 6.6.1, in r²SCAN, HSE06 and PBEsol, all on that one structure, with a cutoff of 450 eV, real-space projectors, Gaussian smearing of 0.05 eV, the Γ point, and the Coulomb kernel cut off across the vacuum. The PAW files are C, Si_GW, H, Xe_GW and F. Each energy is the difference of two self-consistent total energies, with and without the hole (ΔSCF). The hole is spherical and has no spin, and the rest of the core is frozen. The runs have no spin. The electron leaves the slab. Our own classical correction turns the thin slab, with a hole in every cell, into a thick solid with one hole. It treats the hole as a charge in a layered dielectric (after Komsa and Pasquarello, Phys. Rev. Lett. 110, 095505, 2013), whose permittivity is the slab's own answer to a field in r²SCAN. With a hole the bands' fillings are held, with few or no empty bands, so VASP's warnings of too few bands and of their order are expected. The energy is minimised until a step gains under 3 meV, or for at most 16 steps (twice, if those still gain over 30), in PBEsol from the ground state's orbitals, and then in each other functional from the last one's. That aims at the state which grows out of the ground state, though where the hole pulls an empty level down, electrons can drift into it. Charges are Bader's, from critic2, and count the hole's own. They're only a rough guide to a shift, since a hole makes its atom's basin swell, and the border between two atoms of one element moves easily. So a species' gain of Bader electrons overstates what the hole draws from the slab, most of all where its atom is bonded to the surface. A bond here is a distance within about 0.4 Å of the sum of two covalent radii.", "scale": "The calculation gives only differences, so each functional is made to match one measured line of each element, which no shift depends on: F 1s at 694.31 eV in HF gas (as given by Beach, 1985); Xe 3d5/2 at 676.7 eV in Xe gas (as given by Schippers et al., 2014); Si 2p3/2 at 107.1 eV in SiH4 gas (our estimate from the 107.3 eV that Ozaki et al., 2016 give for Si 2p, which we take for the doublet's centre); C 1s at 290.84 eV in CH4 gas (as given by Wang and Chong, 2025).", "known_errors": "Our lab check was on bare and ended faces of Si, Ge, diamond and SiC, small organic molecules on Si and Ge, and bare III–V faces. r²SCAN missed 31 measured shifts between two lines of one element in one sample by 0.12 eV on average, or 25% of their mean size (HSE06 by 0.12 eV and PBEsol by 0.14 eV), and by 0.6 at most, and had the right sign in 24 of the 25 of 0.2 eV or more. It missed 6 distances between lines of unlike elements by 0.17 eV on average, or 0.06% (HSE06 by 0.16 eV and PBEsol by 0.24 eV), and by 0.3 at most. In a change of those from one species or surface to another it missed by 0.23 eV, or 25% of the changes' mean size. That met our own marks. It had no case like this one, with such a species on this sort of substrate, so these values' errors may be larger. On the molecules by which we chose the PAW files, r²SCAN's shifts differed on average from those of all-electron PySCF, whose whole core relaxes, by 0.03 eV for F (3%; 8 molecules; 0.01 eV in the final-state part alone), 0.04 eV for Xe (1%; 2 molecules; 0.05 eV in the final-state part alone), 0.18 eV for Si (7%; 6 molecules; 0.11 eV in the final-state part alone) and 0.05 eV for C (1%; 10 molecules; 0.03 eV in the final-state part alone). In tests on a few insulators and semiconductors, a line moved by 0.03 eV on average and 0.16 at most with the holes twice as far apart, at the same coverage (21 holes, in PBEsol); by 0.03 eV on average and 0.10 at most with a thicker slab (9 holes, in PBEsol); by 0.01 eV on average and 0.08 at most with a finer k-mesh (15 holes, in PBEsol); by 0.03 eV on average and 0.13 at most with a cutoff of 600 eV and exact projectors (9 holes, in r²SCAN). Between our thin slabs of one compound, the distance of the substrate's own lines from each other varies by up to about 0.4 eV (0.7 in SrTiO₃). No shift of a surface species from a free molecule was checked against measurements, and such a one also has the error of the face's vacuum level. The lines are for this coverage, and include the field of the species in the other cells. In three PBEsol tests outside metals, a quarter of the coverage moved a line by 0.14 to 0.37 eV, or 14 to 27% of the species' change to the vacuum level. A line also depends on its structure: bonds 0.02 Å shorter moved one molecule's Hf 4f by 0.22 eV.", "substrate": {"about": "Its own lines are of a hole on one atom near the clean slab's middle, which is only 4 Å under its outermost atoms, moved by their initial-state shifts to the mean of that element's atoms there.", "binding_energy_eV": {"Si 2p3/2": {"r²SCAN": 105.63, "HSE06": 105.64, "PBEsol": 105.58}, "C 1s": {"r²SCAN": 287.96, "HSE06": 288.04, "PBEsol": 288.17}}, "electronic_permittivity_in_the_slab's_middle_in_r²SCAN": 6.7, "change_of_the_vacuum_level_from_the_clean_face's_in_r²SCAN_eV": 0.67}, "lines": [{"line": "F 1s", "atom": "F1", "which_is": "F, bonded to Si of the surface", "atoms_like_it_with_itself": 1, "bond_lengths_ang": {"surface Si": [1.62]}, "hydrogen_bonds": ["accepted from F, 1.79 Å from the H"], "height_over_the_clean_face's_outermost_heavy_atom_ang": 1.6, "binding_energy_eV": {"r²SCAN": 691.36, "HSE06": 691.23, "PBEsol": 691.26}, "shifts": [{"from": "free XeF2's F bonded to Xe", "eV": {"r²SCAN": 0.02, "HSE06": 0.01, "PBEsol": -0.21}, "initial-state_part_in_r²SCAN_eV": 0.87, "final-state_part_in_r²SCAN_eV": -0.85}], "in_r²SCAN": {"bader_charge_without_and_with_the_hole_e": [-0.87, -0.06], "species'_gain_of_bader_electrons_with_the_hole": 0.16, "correction_for_the_hole's_images_already_included_eV": 3.31}}, {"line": "Xe 3d5/2", "atom": "Xe2", "which_is": "Xe (which has no bond to the surface)", "atoms_like_it_with_itself": 1, "height_over_the_clean_face's_outermost_heavy_atom_ang": 4.5, "binding_energy_eV": {"r²SCAN": 675.15, "HSE06": 675.13, "PBEsol": 675.12}, "shifts": [{"from": "free XeF2's Xe bonded to 2 F", "eV": {"r²SCAN": -4.47, "HSE06": -4.7, "PBEsol": -4.36}, "initial-state_part_in_r²SCAN_eV": -3.6, "final-state_part_in_r²SCAN_eV": -0.87}], "in_r²SCAN": {"bader_charge_without_and_with_the_hole_e": [0.01, 0.98], "species'_gain_of_bader_electrons_with_the_hole": 0.05, "correction_for_the_hole's_images_already_included_eV": 4.11}}, {"line": "F 1s", "atom": "F3", "which_is": "F in HF (which has no bond to the surface), bonded to H", "atoms_like_it_with_itself": 1, "bond_lengths_ang": {"H": [0.93]}, "hydrogen_bonds": ["donated to F, 1.79 Å from the H"], "height_over_the_clean_face's_outermost_heavy_atom_ang": 3.6, "binding_energy_eV": {"r²SCAN": 691.45, "HSE06": 691.42, "PBEsol": 691.36}, "shifts": [{"from": "free XeF2's F bonded to Xe", "eV": {"r²SCAN": 0.11, "HSE06": 0.2, "PBEsol": -0.1}, "initial-state_part_in_r²SCAN_eV": -0.76, "final-state_part_in_r²SCAN_eV": 0.87}], "in_r²SCAN": {"bader_charge_without_and_with_the_hole_e": [-0.79, null], "species'_gain_of_bader_electrons_with_the_hole": 0.07, "correction_for_the_hole's_images_already_included_eV": 3.83}}, {"line": "Si 2p3/2", "atom": "Si4", "which_is": "surface Si bonded to 3 C, and to F of the species", "atoms_like_it_with_itself": 1, "bond_lengths_ang": {"C": [1.86, 1.86, 1.86], "species F": [1.62]}, "height_over_the_clean_face's_outermost_heavy_atom_ang": -0.1, "binding_energy_eV": {"r²SCAN": 106.45, "HSE06": 106.46, "PBEsol": 106.32}, "shifts": [{"from": "the substrate's own line", "eV": {"r²SCAN": 0.82, "HSE06": 0.82, "PBEsol": 0.74}, "initial-state_part_in_r²SCAN_eV": 0.42, "final-state_part_in_r²SCAN_eV": 0.4}], "in_r²SCAN": {"bader_charge_without_and_with_the_hole_e": [2.9, 2.11], "correction_for_the_hole's_images_already_included_eV": 3.07}}], "agreement_of_the_functionals": {"shifts_whose_sign_they_agree_on": 2, "shifts_whose_sign_they_disagree_on": 0, "other_shifts_within_0.1_eV_of_zero_in_one_or_more": 2, "their_mean_span": "0.24 eV, or 17% of the shifts' mean size"}, "clean_face's_top_atoms'_binding_energies_in_r²SCAN_eV": ["Si bonded to H and 3 C, 0.0 Å deep: 105.52"], "structure": {"about": "In Å, with z along the outward normal. The atoms with lines are numbered, and the rest of the species and the slab's nearest atoms follow.", "cell_ang": [[10.652, 0.0, 0.0], [-5.326, 9.225, 0.0], [0.0, 0.0, 24.0]], "atoms": ["F1 0.00 0.00 0.00", "Xe2 -2.01 0.01 2.96", "F3 1.75 -0.01 2.07", "Si4 0.01 0.00 -1.62", "H 1.08 -0.01 1.43", "C -0.88 1.53 -2.18", "C 1.78 0.00 -2.18", "C -0.88 -1.54 -2.18", "H 2.67 -1.54 -0.07", "H 2.67 1.54 -0.07", "Si -0.88 1.54 -4.08", "Si 1.78 0.00 -4.08", "Si -0.88 -1.54 -4.08", "C 0.01 0.00 -4.71", "Si -2.66 1.54 -1.56", "Si 0.01 -3.08 -1.56", "Si 0.01 3.08 -1.56", "Si 2.67 -1.54 -1.56", "Si 2.67 1.54 -1.56", "Si -2.66 -1.54 -1.56", "H -2.66 1.54 -0.07", "H 0.01 -3.08 -0.07", "H 0.01 3.08 -0.07", "H -2.66 -1.54 -0.07"]}, "run_times": ["the ground state of a slab in VASP, in PBEsol and then r²SCAN and then HSE06, with its answer to a field (123 atoms): 1,009 s on 16 vCPUs (AMD EPYC).", "a core hole of a slab in VASP, in PBEsol and then r²SCAN and then HSE06, 4 runs (123 atoms): 515 to 647 s each on 16 vCPUs (AMD EPYC, Intel Xeon)."]}